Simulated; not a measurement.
{"formula": "Ca4Cr7Al51", "space_group": "P-3m1", "property": "electric field gradients and quadrupole couplings", "method": {"name": "r²SCAN", "program": "dft", "known_error": "In our tests on 74 crystals, none a known magnet or with a U, 83 quadrupole couplings lay typically 10% from the measured ones, but small ones can be far off, and in four salts with nearly degenerate d orbitals Fe's Mössbauer splittings were mostly 1.6 to 3 times too large."}, "notes": ["The gradients are for atoms at rest. Vzz is the tensor's principal value of largest size. A coupling is the size of eQVzz/h, for the isotope's tabulated quadrupole moment Q (Stone, IAEA, INDC(NDS)-0833, 2021). A site's number counts its element's sites in the structure's order.", "The gradients are those of the magnetic state, whose order, uneven filling of the orbitals or slight distortion can give a site a gradient or an asymmetry that the structure's symmetry forbids. Where it makes a site's atoms differ, the largest is given. An NQR line leaves out the hyperfine field of that order, which would split it.", "The remaining notes are on the crystal's structure and ground state.", "r²SCAN puts the magnetic metals Cr, Fe and Co too low in energy beside many of their compounds, so one that has been made can seem unstable, most of all where that element is among its competing phases.", "r²SCAN can give a metal moments that are too large, or that the real one lacks, and can choose the wrong order."], "caution": "Some of these results are doubtful; see the notes after them.", "values": {"sites": {"Ca1": {"Vzz_1e21_V_per_m2": 0.28, "asymmetry": 0.0, "isotope": "43Ca", "quadrupole_coupling_size_MHz": 0.272, "highest_NQR_line_MHz": 0.058}, "Ca2": {"Vzz_1e21_V_per_m2": -0.13, "asymmetry": 0.0, "isotope": "43Ca", "quadrupole_coupling_size_MHz": 0.124, "highest_NQR_line_MHz": 0.027}, "Cr1": {"Vzz_1e21_V_per_m2": -1.35, "asymmetry": 0.0, "isotope": "53Cr", "quadrupole_coupling_size_MHz": 4.91, "highest_NQR_line_MHz": 2.46}, "Cr2": {"Vzz_1e21_V_per_m2": 0.75, "asymmetry": 0.33, "isotope": "53Cr", "quadrupole_coupling_size_MHz": 2.71, "highest_NQR_line_MHz": 1.38}, "Al1": {"Vzz_1e21_V_per_m2": 0.75, "asymmetry": 0.96, "Vzz_axis": "at right angles to c", "isotope": "27Al", "quadrupole_coupling_size_MHz": 2.66, "highest_NQR_line_MHz": 0.708}, "Al2": {"Vzz_1e21_V_per_m2": 4.14, "asymmetry": 0.72, "Vzz_axis": "at 86° to its shortest bond (to Cr)", "isotope": "27Al", "quadrupole_coupling_size_MHz": 14.7, "highest_NQR_line_MHz": 4.07}, "Al3": {"Vzz_1e21_V_per_m2": -4.31, "asymmetry": 0.05, "Vzz_axis": "towards a neighbouring Cr", "isotope": "27Al", "quadrupole_coupling_size_MHz": 15.3, "highest_NQR_line_MHz": 4.58}, "Al4": {"Vzz_1e21_V_per_m2": -3.26, "asymmetry": 0.23, "Vzz_axis": "at right angles to c", "isotope": "27Al", "quadrupole_coupling_size_MHz": 11.5, "highest_NQR_line_MHz": 3.43}, "Al5": {"Vzz_1e21_V_per_m2": 1.64, "asymmetry": 0.57, "Vzz_axis": "at right angles to c", "isotope": "27Al", "quadrupole_coupling_size_MHz": 5.83, "highest_NQR_line_MHz": 1.66}, "Al6": {"Vzz_1e21_V_per_m2": 2.16, "asymmetry": 0.52, "Vzz_axis": "at right angles to c", "isotope": "27Al", "quadrupole_coupling_size_MHz": 7.66, "highest_NQR_line_MHz": 2.19}, "Al7": {"Vzz_1e21_V_per_m2": -3.95, "asymmetry": 0.15, "Vzz_axis": "at right angles to c (towards a neighbouring Cr)", "isotope": "27Al", "quadrupole_coupling_size_MHz": 14.0, "highest_NQR_line_MHz": 4.18}, "Al8": {"Vzz_1e21_V_per_m2": -1.81, "asymmetry": 0.98, "isotope": "27Al", "quadrupole_coupling_size_MHz": 6.43, "highest_NQR_line_MHz": 1.71}}}, "structure": {"cell": {"a": 10.208, "c": 11.403}, "sites": [["Ca", "2d", "1/3", "2/3", 0.0976], ["Ca", "2d", "1/3", "2/3", 0.4151], ["Cr", "1a", 0, 0, 0], ["Cr", "6i", 0.1691, 0.8309, 0.654], ["Al", "3e", 0.5, 0, 0], ["Al", "6h", 0.3613, 0, 0.5], ["Al", "6i", 0.0906, 0.9094, 0.8273], ["Al", "6i", 0.0917, 0.9083, 0.3971], ["Al", "6i", 0.1539, 0.8461, 0.044], ["Al", "6i", 0.2424, 0.7576, 0.8557], ["Al", "6i", 0.4215, 0.5785, 0.6526], ["Al", "12j", 0.0657, 0.3963, 0.2443]], "relaxed_in": "r²SCAN", "starting_structure": "a calculated one from the Materials Project"}, "ground_state": {"method": "r²SCAN", "program": "dft", "energy_above_hull_meV_per_atom": 16, "magnetic_order": "antiferromagnetic"}, "notes_on_the_results": {"notes": ["By Löwdin's projections, Al2's p orbital along the axis of Vzz holds 0.61 electrons, and the two across it 0.79 each on average; Al3's p orbital along the axis of Vzz holds 0.83 electrons, and the two across it 0.64 each on average; Al7's p orbital along the axis of Vzz holds 0.84 electrons, and the two across it 0.68 each on average. These counts move charge from anions to cations, so they compare only between sites with like neighbours, and to about 0.03 electron. In our tests an imbalance of under 0.2 electron followed the gradient poorly.", "At Ca1, Ca2, Cr1 and Cr2, a coarser mesh of k-points may change the gradient by up to a quarter, or by 0.04 × 10²¹ V/m² where it is small.", "Where the asymmetry is near 1, Vzz's sign and axis say little."]}, "run_times": {"this_property": ["r²SCAN single point with electric field gradients, 2 runs (124 atoms, spin-polarised): 5.4 min (36 k-points) and 10 min (75 k-points) on 16 vCPUs.", "r²SCAN single point (124 atoms, 75 k-points, spin-polarised): 12 min on 16 vCPUs (Intel Xeon).", "Together these used 7.4 vCPU-hours."]}}